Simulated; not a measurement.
{"formula": "RhSn4", "space_group": "Ccce", "property": "optical response and colour of a metal", "method": {"name": "r²SCAN", "program": "dft", "known_error": "In our tests on 21 metals, its reflectance near 633 nm missed the measured one by 4 percentage points in the median, but by 19 to 28 in copper, TiN and AuAl₂, and in an earlier test by 38 in VN."}, "notes": ["The spectrum is that of independent particles, without local fields or spin–orbit coupling. The free electrons' damping isn't calculated, but taken as 0.1 eV. The transitions between bands are smeared by 0.1 eV, and their lifetimes, which would smooth peaks and dips, are left out.", "A reflectance is a flat surface's at normal incidence, and the colour is that of its mirror reflection in daylight. They and ε are means over polarisations. The film is free-standing and has that mean ε, and the sunlight is AM1.5G. The sphere is far smaller than the wavelength, and a value for a range is a mean over photon energy. The dip is the lowest clear local minimum from 390 to 750 nm, and its place is only rough.", "The lowest plasmon is taken as the first energy at which ε₁ rises through zero with an ε₂ under 2, or under 5 if that zero is sharp. The strongest peak of energy loss can lie far higher. Over 8 eV ε₁ often grazes zero, so the plasmon can be many eV wide, and another zero could have counted. Its energy hasn't been tested against measurement.", "The remaining notes are on the crystal's structure and ground state.", "r²SCAN puts grey tin, the reference for Sn, about 0.1 eV per atom too far below white tin, the metal (against the real difference in Mehl et al., arXiv:2010.07168). So a metal's formation energy can be about 0.1 eV too high for each Sn atom, as our fit to measured intermetallics also finds, with a wide scatter. That changes its energy above the hull only where elemental Sn is a competing phase."], "caution": "The crystal's structure or ground state is in some doubt; see the notes after the results.", "values": {"unscreened_plasma_energy_of_free_electrons_eV": 4.43, "least_unscreened_plasma_energy_over_polarisations_eV": 4.07, "polarisation_of_plasmon_and_onset": "along a", "lowest_plasmon_eV": 14.56, "interband_onset_eV": null, "reflectance_percent": {"450 nm": 64, "550 nm": 63, "633 nm": 62, "650 nm": 61}, "permittivity_at_633_nm": {"ε1": 0.83, "ε2": 34}, "dip_in_reflectance": {"wavelength_nm": 740, "reflectance_percent": 59}, "interband_ε2": {"0.5 eV": 67, "0.75 eV": 60, "1 eV": 41, "1.25 eV": 34, "1.5 eV": 32, "2 eV": 34, "3 eV": 20, "5 eV": 7.0}, "colour_CIELAB": {"L*": 83, "a*": 0, "b*": -1, "C*": 1}, "sunlight_absorbed_by_an_opaque_piece_percent": 36, "daylight_through_a_10_nm_film_percent": 13, "width_of_hyperbolic_range_eV": 0.0, "absorption_of_a_small_sphere_in_water_um2_per_um3": {"400 to 700 nm": 9.9, "700 to 1350 nm": 4.0}, "mean_interband_ε2_from_800_to_2500_nm": 45}, "structure": {"origin_choice": 2, "cell": {"a": 6.309, "b": 11.713, "c": 6.29}, "sites": [["Rh", "4a", 0, 0.25, 0.25], ["Sn", "16i", 0.1821, 0.1223, 0.5695]], "relaxed_in": "r²SCAN", "starting_structure": "a calculated one from the Open Quantum Materials Database"}, "ground_state": {"method": "r²SCAN", "program": "dft", "energy_above_hull_meV_per_atom": 41, "magnetic_order": "none"}, "notes_on_the_results": {"notes": ["The free electrons' plasma energy is 4.43 eV (4.6 along a, 4.1 along b and 4.6 along c). The plasmon is given for light polarised along a, where the crystal conducts best. With the transitions between bands, the lowest plasmon lies at 14.56 eV, where that polarisation's ε₁ rises through zero and ε₂, with the free electrons' part, is 0.50.", "For light polarised along a, the ε₂ of the transitions between bands is already over 1 at 0.3 eV, the lowest energy that is looked at, so no onset is given. A clear window, in which it stays under 1 just above the plasmon, is looked for only where the plasmon lies under 5 eV.", "At 633 nm, by axis, ε is −2.5 + 29i along a, 5.5 + 42i along b and −0.49 + 31i along c. Depending on the polarisation, it reflects 61% along a, 63% along b and 61% along c, a contrast of 2 points.", "The absorption of a small sphere of it in water has no strong, clear peak between 0.5 and 5 eV, but rises to 62 μm² per μm³ by 5 eV. The sphere's plasmon needs ε₁ near −3.5 and a small ε₂.", "From 1.00 eV to 2.07 eV, ε₁ is negative for one polarisation and positive for another. But to count as hyperbolic it has to be larger in size than ε₂ in both, and no such range is 0.05 eV wide. Within that stretch it comes nearest at 1.15 eV, where ε is −11 + 43i along a, 8.8 + 31i along b and −10 + 36i along c.", "The remaining notes are on the crystal's structure and ground state.", "Another structure of this formula, one from the Materials Project in space group P3_121, lies 16 meV per atom below the crystal."]}, "run_times": {"this_property": ["r²SCAN single point with independent-particle optics (10 atoms, 256 k-points, 151 bands, k·p interpolation between the k-points): 3.3 min on 4 vCPUs (Intel Xeon)."]}}